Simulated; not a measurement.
{"formula": "LaYCo", "space_group": "Cm", "property": "magnetic ground state among collinear orders", "method": {"name": "r²SCAN", "program": "dft", "known_error": "On metals of V to Ni other than oxides and halides in our tests, it told rightly whether a magnet has a net moment or is an antiferromagnet in 82 of 96, made strong magnets' net moments 14% too large on average, and gave moments to 13 of 22 that have no magnetic order. Its competing phases and elements may have used any of our builds. Put on one zero, their energies agreed within 0.13 meV per atom in nine of ten, but about one magnetic run in fifty ended in another state."}, "notes": ["The moments are spins alone, and a site's is that within a sphere whose radius is about 0.4 of its atom's shortest bond.", "A label such as La1 counts that element's sites, in the structure's order.", "r²SCAN puts the magnetic metals Cr, Fe and Co too low in energy beside many of their compounds, so one that has been made can seem unstable, most of all where that element is among its competing phases.", "Plain r²SCAN's moments in the antiferromagnetic metals that we tested were about right where the measured ones are large, but 1 to 2 μB too high where those are about 2 μB or less. Plain r²SCAN also gives moments, small or large, to many metals that have no magnetic order."], "caution": "Some of these results are doubtful; see the notes after them.", "structure": {"cell": {"a": 13.181, "b": 3.605, "c": 8.349, "beta": 125.81}, "sites": [["La", "2a", 0, 0, 0], ["La", "2a", 0.4206, 0, 0.341], ["Y", "2a", 0.1717, 0, 0.8084], ["Y", "2a", 0.7565, 0, 0.484], ["Co", "2a", 0.4672, 0, 0.6955], ["Co", "2a", 0.7034, 0, 0.1016]], "relaxed_in": "r²SCAN", "starting_structure": "a calculated one from the Alexandria database"}, "values": {"magnetic_order": "antiferromagnetic", "kind_of_order_is_decided_in_this_method": true, "net_moment_μB_per_formula_unit": 0.0, "site_moments_μB": {"La1": [0.13, -0.13], "Y1": [0.11, -0.11], "Co1": [1.16, -1.16], "Co2": [1.23, -1.23]}, "list_of_orders": [{"order": "the ground state's order (spins opposed in none of the Co1–Co2 pairs at 2.96 Å, all at 4.44 Å and none at 6.38 Å)", "energy_meV_per_magnetic_atom": -10.2}, {"order": "spins opposed in none of the Co1–Co2 pairs at 2.96 Å, none at 4.44 Å and all at 6.38 Å", "energy_meV_per_magnetic_atom": -5.3}, {"order": "spins opposed in none of the Co1–Co2 pairs at 2.96 Å, all at 4.44 Å and all at 6.38 Å", "energy_meV_per_magnetic_atom": -2.1}, {"order": "spins opposed in all of the Co1–Co2 pairs at 2.96 Å, all at 4.44 Å and all at 6.38 Å", "energy_meV_per_magnetic_atom": 0}]}, "ground_state": {"method": "r²SCAN", "program": "dft", "energy_above_hull_meV_per_atom": 78}, "notes_on_the_results": {"notes": ["By their coarse meshes of k-points, the list's energies can be several meV off.", "Another structure of this formula, one from Alexandria in space group Immm, lies 7 meV per atom below the crystal.", "Spins are parallel out to 3.61 Å, and opposed in all of the Co1–Co2 pairs at 4.44 Å and in none at 4.67 Å. The spins form (001) layers 2.8 to 4.0 Å apart, two up and two down.", "This is the lowest state found from 13 collinear starts. The list's distances and energies, per Co, are from rougher runs with fewer k-points, on the structure relaxed from parallel spins. With the two compared states relaxed and with the full k-points, this state lies 10.5 meV per Co below the state that parallel spins led to. Some spins of a parallel start turned over by themselves, so there is no relaxed parallel state to compare with. The list leaves out further states, from +5.1 up."]}}